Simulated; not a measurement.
{"formula": "Fe6Ni5Zn", "space_group": "Cmmm", "property": "Bader charges", "method": {"name": "r²SCAN, with Bader's analysis of the density", "program": "our DFT code", "known_error": "In our tests on over 100 crystals, our DFT code's and VASP's mean charges of an element differed by 0.01 e in the median, and by about 0.3 e at most, in perchlorates, where our DFT code's match a calculation with all the electrons."}, "notes": ["A Bader charge is not an oxidation state: in a salt it's usually smaller, and in an alloy it also counts how the atoms share the space.", "Our own script averages the atoms' charges, and gives any maximum of the density on a bond between two like atoms of a non-metal or metalloid to those atoms.", "Electrons between the atoms, as in an electride, count as an atom's unless the density has a maximum there.", "The remaining notes are on the crystal's structure and ground state.", "r²SCAN puts the magnetic metals Cr, Fe and Co too low in energy beside many of their compounds, so one that has been made can seem unstable, most of all where that element is among its competing phases.", "r²SCAN can give a metal moments that are too large, or that the real one lacks, and can choose the wrong order."], "structure": {"cell": {"a": 3.555, "b": 10.603, "c": 7.25}, "sites": [["Fe", "4k", 0, 0, 0.2422], ["Fe", "8n", 0, 0.3315, 0.2445], ["Ni", "2b", 0.5, 0, 0], ["Ni", "4i", 0, 0.1665, 0], ["Ni", "4j", 0, 0.1678, 0.5], ["Zn", "2c", 0.5, 0, 0.5]], "relaxed_in": "r²SCAN", "starting_structure": "a calculated one from the Alexandria database"}, "values": {"mean_charges_e": {"Fe": 0.28, "Ni": -0.33, "Zn": -0.04}, "mean_basin_volumes_Å3": {"Fe": 10.9, "Ni": 11.8, "Zn": 11.9}}, "ground_state": {"method": "r²SCAN", "program": "our DFT code", "energy_above_hull_meV_per_atom": 35, "magnetic_order": "ferromagnetic"}, "run_times": {"this_property": ["Our DFT code, r²SCAN single point with Bader charges (12 atoms, 750 k-points, spin-polarised): 65 s on 16 vCPUs (Intel Xeon)."]}}